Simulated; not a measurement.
{"formula": "V3Cr2Ni", "space_group": "P4/mmm", "property": "magnetic ordering temperature, exchange couplings and magnons", "method": {"name": "r²SCAN linear response, with a classical Monte Carlo", "program": "The DFT code and UppASD 6.0.2"}, "notes": ["The spins are turned slightly, with all the electrons free to relax, and the energy is mapped on E = −Σ J e·e over pairs of unit vectors, so a positive J favours parallel spins.", "The Curie–Weiss temperature is much rougher than an ordering temperature, and can have the wrong sign where couplings compete.", "A coupling's neighbours are the number of such pairs that an atom of its first site has, on average.", "An element's sites are numbered as they come in the structure.", "The remaining notes are on the crystal's structure and ground state.", "r²SCAN puts the magnetic metals Cr, Fe and Co too low in energy beside many of their compounds, so one that has been made can seem unstable, most of all where that element is among its competing phases.", "r²SCAN can give a metal moments that are too large, or that the real one lacks, and can choose the wrong order."], "caution": "Some of these results are doubtful; see the notes after them.", "values": {"curie_temperature_K": 1260, "mean_field_temperature_K": 1890, "curie_weiss_temperature_K": -2560, "model_keeps_the_order": true, "magnon_bandwidth_meV": 717, "spin_wave_stiffness_meV_Å2": 4800, "exchange_stiffness_pJ_per_m": 23, "mean_spins_with_what_they_induce_μB": {"V1": 1.29, "V2": 1.57, "Cr": 1.78}, "chief_couplings": [{"pair": "V2–Cr", "distance_Å": 2.52, "neighbours": 4, "spins": "opposed", "J_meV": -84.4}, {"pair": "V1–Cr", "distance_Å": 2.56, "neighbours": 8, "spins": "opposed", "J_meV": -89.6}, {"pair": "V2–V2", "distance_Å": 2.87, "neighbours": 1, "spins": "parallel", "J_meV": 44.7}, {"pair": "V2–V2", "distance_Å": 2.95, "neighbours": 4, "spins": "parallel", "J_meV": -19.5}, {"pair": "V2–V2", "distance_Å": 5.06, "neighbours": 4, "spins": "parallel", "J_meV": 9.4}, {"pair": "V1–V2", "distance_Å": 2.88, "neighbours": 2, "spins": "parallel", "J_meV": -41.4}, {"pair": "Cr–Cr", "distance_Å": 2.95, "neighbours": 5, "spins": "parallel", "J_meV": -8.9}, {"pair": "Cr–Cr", "distance_Å": 4.17, "neighbours": 8, "spins": "parallel", "J_meV": -11.0}, {"pair": "V1–V1", "distance_Å": 2.95, "neighbours": 4, "spins": "parallel", "J_meV": -30.9}]}, "structure": {"cell": {"a": 2.952, "c": 8.629}, "sites": [["V", "1a", 0, 0, 0], ["V", "2g", 0, 0, 0.3339], ["Cr", "2h", 0.5, 0.5, 0.1707], ["Ni", "1d", 0.5, 0.5, 0.5]], "relaxed_in": "r²SCAN", "starting_structure": "a calculated one from the Alexandria database"}, "ground_state": {"method": "r²SCAN", "program": "dft", "energy_above_hull_meV_per_atom": 77, "magnetic_order": "ferrimagnetic"}, "notes_on_the_results": {"notes": ["In this calculation it is a metal. The moment on Ni (0.51 μB) counts as induced, and not as a spin. Induced moments are by Hirshfeld's partitioning.", "All of one atom's couplings add up to: V1 +472, V2 +301, Cr +606 meV. In such a sum each counts as positive where it favours this order. The model fades them out between 12 and 24 Å, and each sum is of the faded ones, though the chief couplings are given whole. In the model, parallel spins lie 573 meV per spin above this order, with the structure held.", "In the model this order is stable against every small turn, so no spiral, canting or other order lies lower.", "Couplings that oppose this order cancel 34% of those that favour it. The Monte Carlo's figure is sensitive to errors in that share. In a ferrimagnet the Curie–Weiss temperature describes only the susceptibility far above the transition, and says little about the transition itself.", "The magnons are from linear spin-wave theory without anisotropy. The higher magnons would be broadened by the electrons' spin flips.", "The response is on a k-mesh of 1,152 points, with a smearing of 0.1 eV.", "A metal's distant couplings converge slowly. In our test on 142 metals of up to 16 atoms, by the force theorem, a k-mesh 1.5 times as fine, with the couplings faded out by 36 Å, changed the mean-field temperature by a median 1%. It changed those stiffnesses and magnon speeds that we would give as values by a median 3%, and one in ten by over 14%, and it reversed the order's stability against small turns in 9 of the metals."]}, "run_times": {"this_property": ["r²SCAN single point (6 atoms, 196 k-points, spin-polarised, light settings): 7 s on 4 vCPUs (Intel Xeon).", "r²SCAN single point with exchange couplings (6 atoms, 1,152 k-points, spin-polarised): 8.6 min on 8 vCPUs (Intel Xeon).", "UppASD, classical Heisenberg Monte Carlo temperature scan with the model's ground state and spin waves (5 spins and 9,676 couplings per cell, supercells of some thousands of spins): 14 min on 4 vCPUs (AMD EPYC).", "Together these used 2.1 vCPU-hours."]}}